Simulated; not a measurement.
{"formula": "Pa6NCl15", "space_group": "Im-3m", "property": "a calculation that gave no result", "of": {"calculation": "a fit to the energies of spin orders", "settings": {"transition": "Curie"}}, "method": {"name": "a fit to the energies of spin orders, for the crystal as relaxed in r²SCAN+rVV10", "program": "The DFT code for the ground state"}, "notes": ["The remaining notes are on the crystal's structure and ground state.", "Few compounds of Pa have been made, so a missing competing phase is likelier than usual.", "A partly filled 5f shell has several states in r²SCAN, and a calculation can end in one that is up to 0.1 eV per atom above the lowest, with another gap and another ranking of the magnetic orders.", "r²SCAN puts the filled 5f levels of protactinium too high and the empty ones too low, so the real gap may be much wider than r²SCAN's, as it was by 1.5 to 2 eV in our tests of three dioxides.", "With spin–orbit coupling a gap in r²SCAN+rVV10 is usually too narrow, so it needn't be nearer the real one than the gap without.", "r²SCAN+rVV10 can choose the wrong magnetic order, or give one to a crystal that really has none."], "caution": "Some of these results are doubtful; see the notes after them.", "structure": {"cell": {"a": 10.496}, "sites": [["Pa", "12e", 0.2336, 0, 0], ["N", "2a", 0, 0, 0], ["Cl", "6b", 0, 0.5, 0.5], ["Cl", "24h", 0, 0.2567, 0.2567]], "relaxed_in": "r²SCAN+rVV10", "starting_structure": "a calculated one from the Alexandria database"}, "ground_state": {"method": "r²SCAN+rVV10", "program": "dft", "energy_above_hull_meV_per_atom": 106, "magnetic_order": "ferromagnetic", "kind_of_order_is_decided_in_this_method": false}, "notes_on_the_results": {"notes": ["Those differ slightly, which adds to the error of any difference between the runs, and can by itself fail a check.", "The calculation in r²SCAN+rVV10 gave no ordering temperature. The couplings were to be fitted to the energies of collinear orders. 11 runs were made, in cells of up to 44 atoms, of which 4 are left out, for moments that changed their sizes or directions. The k-meshes have 18 to 32 points. That leaves too few to fix the couplings, so there are no values. Spins that turn over or change size with their order don't follow a Heisenberg model.", "The remaining notes are on the crystal's structure and ground state.", "The ground state's moments on protactinium are the spins alone, without the orbital moments that spin–orbit coupling brings. The real moments on protactinium, and their order, may be quite different, or they may vanish.", "The magnetic order is undecided, since the lowest states are too close to rank with confidence."]}, "run_times": {"this_calculation": ["r²SCAN+rVV10 single point, 9 runs (spin-polarised): from 19 s (44 atoms, 3×3×3 k-mesh) to 80 s (22 atoms, 32 k-points) on 16 vCPUs (Intel Xeon), summing to 6.2 min.", "r²SCAN+rVV10 single point (22 atoms, 32 k-points, spin-polarised): 40 s on 4 vCPUs (Intel Xeon).", "r²SCAN+rVV10 single point (44 atoms, 3×3×3 k-mesh, spin-polarised): 3.5 min on 16 vCPUs (Intel Xeon).", "Together these used 2.6 vCPU-hours."]}}